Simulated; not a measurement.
{"formula": "NaCaBeF5", "space_group": "C2/c", "property": "orbital make-up of the electronic states", "method": {"name": "r²SCAN, with Löwdin's projections of the states", "program": "our DFT code", "known_error": "In our tests on 61 crystals, our DFT code and VASP agreed within 0.05 eV on a centre and 1 point on a share nine times in ten, but another choice of orbitals often changes a share by 10 to 60% of itself, and typically moves a centre by 0.1 eV, or by 0.3 for an early metal's d and 0.7 for a metal's p."}, "notes": ["Our DFT code projects the states on free atoms' orbitals, made orthogonal by Löwdin's method, and our own script averages over energy, so counts and shares are approximate.", "A shell's centre is the mean energy of the middle 80% of its filled states, over all its element's atoms, and its marks are the means around their 10% and 90% points. Its count includes its share of the bonds, so a formally empty shell has one too.", "What a shell has below the lowest energy that is counted, as in the 2s bands of N, O and F, is left out, so its count can be short.", "Energies are from the valence-band top, and states are counted down to −12 eV. A shell may have gaps between its marks, so its centre is a mean and needn't be a level. Weight in a distant band can pull a mark far out, and the centre too.", "The shares of the highest filled and the lowest empty state are means over any states that are degenerate with them. Those within 0.3 eV can differ, since a flatter band nearby can outweigh that state.", "The empty d shell of Ca is projected on for the shares, and not for the counts.", "The d shell of Ca is wide enough to take in part of the neighbours' states, so its weight in the filled states can be too high.", "The remaining notes are on the crystal's structure and ground state.", "The gap of a halide in r²SCAN is typically 25 to 35% too narrow, by our tests."], "caution": "Some of these results are doubtful; see the notes after them.", "structure": {"cell": {"a": 6.689, "b": 8.897, "c": 7.789, "beta": 110.99}, "sites": [["Na", "4e", 0, 0.3508, 0.25], ["Ca", "4a", 0, 0, 0], ["Be", "4e", 0, 0.6827, 0.25], ["F", "4e", 0, 0.1074, 0.25], ["F", "8f", 0.1266, 0.2127, 0.6641], ["F", "8f", 0.1502, 0.4241, 0.9001]], "relaxed_in": "r²SCAN", "starting_structure": "a calculated one from the Alexandria database"}, "values": {"filled_shells": {"F 2p": {"electrons_per_atom": 5.7, "centre_eV": -1.38, "lower_mark_eV": -3.0, "upper_mark_eV": -0.3}}, "shares_within_0.3_eV_of_the_valence_band_top_percent": {"F 2p": 98, "Ca 3d": 1, "the rest": 1}, "shares_within_0.3_eV_of_the_conduction_band_bottom_percent": {"F 2p": 1, "Ca 3d": 1, "the rest": 98}, "shares_of_the_highest_filled_state_percent": {"F 2p": 99, "the rest": 1}, "shares_of_the_lowest_empty_state_percent": {"Ca 3d": 1, "the rest": 99}}, "ground_state": {"method": "r²SCAN", "program": "our DFT code", "energy_above_hull_meV_per_atom": 63, "magnetic_order": "none"}, "notes_on_the_results": {"notes": ["The rest of the states lies in shells that aren't named, such as most elements' outer s, or in no orbital, as between the atoms. At the conduction-band bottom it is so large that the named shells are a poor description. Most metals' empty p shells aren't projected on, so their neighbours' counts and shares take in part of that weight."]}, "run_times": {"this_property": ["Our DFT code, r²SCAN single point with density of states, 2 runs (16 atoms, 100 k-points, 968-point k-mesh for the density of states): 23 to 34 s each on 16 vCPUs (Intel Xeon).", "Of these, the runs added for the analysis of the shells (methods run: r²SCAN) used 6.1 vCPU-minutes.", "Of these, the runs added for the analysis of the band edges (methods run: r²SCAN) used 9.1 vCPU-minutes.", "A calculation may also rest on runs that weren't added for it."]}}